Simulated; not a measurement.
{"material": "amorphous Co₈₈Zr₁₂", "nominal_atomic_percent": {"Co": 88.0, "Zr": 12.0}, "how_its_cells_were_made": "The learned potential PET-OMat-S 1.0 cooled 4 melts of about 100 atoms (starting temperature 1600 to 1900 K) at 12 to 42 K/ps, with its pressure corrected to DFT's, to 45% of their starting temperature, and then to 300 K in a few ps. VASP, in r²SCAN at one k-point, with collinear spin from a ferromagnetic start, then relaxed each glass's atoms and volume at 0 K. So fast a quench leaves more disorder than a real glass has, and the composition may really crystallise or unmix.", "cell": "Number 4 of 4. One cell's values scatter about the glass's.", "atoms_in_the_cell": {"Co": 88, "Zr": 12}, "structure": {"method": "A learned potential's quench, relaxed in r²SCAN by VASP.", "cubic_cell_side_angstrom": 10.691, "positions_angstrom": {"Co": [[3.18, 4.57, 2.96], [3.16, 7.89, 6.16], [3.02, 0.74, 4.64], [1.59, 0.32, 8.55], [5.58, 7.6, 0.07], [2.08, 6.58, 10.52], [4.42, 2.74, 5.03], [8.23, 0.5, 9.1], [2.19, 2.51, 9.43], [7.85, 6.9, 10.29], [6.07, 10.08, 8.65], [10.2, 10.6, 7.59], [6.68, 1.99, 5.45], [9.45, 8.56, 0.59], [2.46, 3.89, 0.74], [5.99, 1.0, 1.64], [8.67, 0.93, 0.72], [4.04, 5.98, 1.03], [4.15, 9.42, 4.62], [6.45, 5.7, 1.25], [7.21, 9.56, 0.1], [4.04, 0.58, 8.83], [5.19, 5.65, 3.18], [10.38, 10.51, 10.14], [7.66, 5.67, 3.25], [3.42, 2.26, 2.73], [6.28, 1.84, 7.84], [3.01, 10.18, 6.71], [9.78, 4.27, 7.86], [6.31, 6.14, 6.72], [2.07, 6.47, 8.0], [1.08, 5.2, 4.19], [2.79, 4.05, 7.61], [5.27, 8.73, 6.72], [9.05, 4.69, 9.95], [4.9, 10.12, 0.07], [7.5, 8.1, 6.32], [9.83, 4.57, 3.05], [7.69, 7.65, 1.8], [4.87, 3.64, 0.98], [10.3, 2.2, 9.42], [10.57, 3.83, 0.78], [10.38, 10.22, 2.07], [8.26, 6.15, 8.09], [3.22, 1.85, 6.99], [0.79, 8.56, 9.38], [1.07, 8.85, 7.17], [1.85, 9.75, 2.69], [3.42, 8.31, 0.95], [1.03, 8.36, 0.99], [2.13, 3.06, 5.11], [6.28, 4.58, 5.0], [9.2, 5.9, 1.31], [3.74, 0.01, 2.12], [9.71, 2.07, 2.77], [7.88, 8.02, 4.07], [5.15, 3.77, 7.02], [0.98, 4.6, 9.27], [5.11, 0.42, 6.34], [8.05, 2.78, 9.32], [6.21, 1.54, 10.15], [10.53, 3.03, 4.92], [7.54, 1.28, 3.32], [5.54, 7.33, 4.77], [4.38, 6.27, 7.84], [8.23, 3.34, 4.32], [1.07, 7.0, 5.61], [5.22, 0.83, 3.82], [9.77, 8.34, 5.97], [7.46, 4.03, 7.02], [6.31, 7.7, 8.6], [1.43, 9.37, 4.9], [1.17, 3.33, 2.78], [5.79, 3.2, 3.14], [4.48, 2.87, 9.11], [10.52, 6.68, 7.7], [10.41, 6.59, 10.09], [2.42, 10.24, 10.64], [3.83, 1.61, 0.36], [3.49, 4.96, 9.61], [1.08, 5.69, 1.74], [0.88, 2.65, 7.44], [1.06, 0.85, 6.07], [7.55, 10.44, 6.84], [0.92, 4.83, 6.53], [0.98, 1.11, 3.71], [8.1, 9.93, 2.36], [6.67, 9.95, 4.76]], "Zr": [[1.09, 1.43, 0.96], [8.87, 8.67, 8.6], [9.43, 10.56, 4.7], [8.97, 2.04, 6.87], [2.79, 7.36, 3.31], [9.07, 5.67, 5.54], [6.21, 4.84, 9.42], [3.6, 5.4, 5.52], [10.28, 7.64, 3.23], [3.5, 8.56, 8.91], [5.58, 8.83, 2.46], [7.79, 3.35, 1.36]]}}, "density": {"method": "The volume that VASP's r²SCAN gave after the learned potential's quench.", "known_error": "Against 31 measured amorphous metals it was 3% high on average, and its root-mean-square error in a change was 9%.", "g_per_cm3": 8.53}}